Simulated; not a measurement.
{"formula": "SmRhGe", "space_group": "Pnma", "property": "phonon-limited electrical resistivity", "method": {"name": "Harmonic phonons and their coupling to the electrons by linear response in r²SCAN, without spin–orbit coupling, and then the Boltzmann equation, whose result our own script scales to the converged plasma energy", "program": "our DFT code", "known_error": "In our tests it gave 0.35 to 1.6 times the measured resistivities of 37 compounds, and typically 0.85 times, but no crystal in those tests has 4f moments."}, "notes": ["The mesh of phonons stands for a supercell 12 Å wide. The electrons' smearing of 0.4 eV, with which the phonons were calculated, can hide a weak charge-density wave. For the sums over the Fermi surface, the phonons and their coupling were interpolated onto a much denser mesh.", "The resistivity that is given without an axis is the inverse of the conductivity's mean over directions, the mean free path is a mean too, and the plasma energy a root mean square.", "The mean free path isn't scaled to the converged plasma energy, and its convergence with the mesh for the Fermi surface wasn't checked. With an eighth of the points on the mesh for the Fermi surface, the resistivity comes out within 1%, and the wire's differs by under 1%. The full mesh's density of states is within 3% of the converged one. The phonons' own mesh wasn't refined. At q = (0, 0, 0.5), q = (0, 0.5, 0.5), q = (0.5, 0, 0.5) and q = (0.5, 0.5, 0.5) in the reciprocal axes of the cell that is given, where a distortion would double the primitive cell, the phonons are merely interpolated, so an instability there could be missed.", "The 4f moments of Sm, which would scatter the carriers too, are left out.", "In our tests on 20 superconductors, λ in r²SCAN was typically 1.5 times the value inferred from experiment.", "The remaining notes are on the crystal's structure and ground state.", "Sm is calculated as trivalent, with its 4f electrons held in the core, so their moment and levels are left out. Its PAW file is pslibrary's, regenerated with an added f projector that was set by agreement with VASP."], "structure": {"cell": {"a": 7.098, "b": 4.382, "c": 7.491}, "sites": [["Sm", "4c", 0.0058, 0.25, 0.1929], ["Rh", "4c", 0.3472, 0.25, 0.9293], ["Ge", "4c", 0.2041, 0.25, 0.6023]], "relaxed_in": "r²SCAN", "starting_structure": "a calculated one from the Materials Project"}, "values": {"resistivity_300K_microohm_cm": 74, "resistivity_by_axis_300K_microohm_cm": {"a": 92, "b": 57, "c": 82}, "resistivity_rise_300K_percent_per_K": 0.35, "resistivity_77K_microohm_cm": 14, "resistivity_of_8nm_wire_along_best_of_three_axes_300K_microohm_cm": 74, "current_weighted_mean_free_path_300K_nm": 3.2, "drude_lifetime_300K_fs": 7.3, "electronic_thermal_conductivity_by_wiedemann_franz_300K_W_per_m_K": 9.9, "plasma_energy_eV": 3.0, "plasma_energy_by_axis_eV": {"a": 2.7, "b": 3.4, "c": 2.9}, "root_mean_square_fermi_speed_1e6_m_per_s": 0.37, "states_of_both_spins_at_fermi_level_per_eV_per_atom": 0.48, "electron_phonon_coupling_lambda": 0.55, "transport_electron_phonon_coupling": 0.58, "phonon_energy_below_which_half_of_the_transport_coupling_lies_meV": 12, "phonon_energy_below_which_half_of_the_resistivity_at_77K_lies_meV": 10}, "ground_state": {"method": "r²SCAN", "program": "our DFT code", "energy_above_hull_meV_per_atom": 0, "magnetic_order_without_4f_moments": "none"}, "notes_on_the_results": {"notes": ["In μΩ cm, the resistivity is 1207 times the transport coupling, λ_tr, over the square of the plasma energy in eV, times 0.98 for how fully 300 K excites the phonons, and times 0.98 for the rest: the current favours the states that scatter least, and the bands change within kT of the Fermi level. The rise with temperature and the value at 77 K are by Ziman's formula, which at 77 K lay 10 to 80% above the full Boltzmann equation in our tests.", "The wire is a square one along b, the best of three directions at right angles, whose walls scatter every electron diffusely. Wires in other directions may differ: in our two tests on cubic metals, they gave up to 7% more in NiAl, and about twice as much in ReO₃."]}, "run_times": {"this_property": ["Our DFT code, r²SCAN single point (12 atoms, 54 k-points): 6 s on 4 vCPUs (AMD EPYC).", "Our DFT code, r²SCAN single point (12 atoms, 400 k-points): 10 s on 16 vCPUs (Intel Xeon).", "Our DFT code, r²SCAN relaxation (12 atoms, 168 k-points, 4 steps): 12 s on 16 vCPUs (Intel Xeon).", "Our DFT code, r²SCAN DFPT electron–phonon coupling with its ground state, Boltzmann resistivity and Eliashberg equations (12 atoms, 216 k-points, 8-point q-mesh, 4,096-point fine k- and q-mesh): 74 min on 60 vCPUs (Intel Xeon).", "Together these used 74 vCPU-hours."]}}